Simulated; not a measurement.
{"formula": "CaUV2O9", "space_group": "Pmn2_1", "property": "Bader charges", "method": {"name": "r²SCAN, with Bader's analysis of the density", "program": "our DFT code", "known_error": "In our tests on over 100 crystals, our DFT code's and VASP's mean charges of an element differed by 0.01 e in the median, and by about 0.3 e at most, in perchlorates, where our DFT code's match a calculation with all the electrons."}, "notes": ["Sites are numbered by element in the order of the structure's list, and are given only where an element's atoms differ by 0.05 e or more.", "A Bader charge is not an oxidation state: in a salt it's usually smaller, and in an alloy it also counts how the atoms share the space.", "Our own script averages the atoms' charges, and gives any maximum of the density on a bond between two like atoms of a non-metal or metalloid to those atoms.", "The values leave out spin–orbit coupling.", "The remaining notes are on the crystal's structure and ground state.", "Where empty 5f levels set the gap, that in r²SCAN can be far narrower than a hybrid functional's, and we haven't tested it against measurement.", "With spin–orbit coupling a gap in r²SCAN is usually too narrow, so it needn't be nearer the real one than the gap without."], "values": {"mean_charges_e": {"Ca": 1.68, "U": 3.09, "V": 2.28, "O": -1.04}, "charges_of_unlike_sites_e": {"O1": -0.97, "O2": -0.99, "O3": -1.02, "O4": -0.96, "O5": -1.07, "O6": -1.06, "O7": -1.1}, "mean_basin_volumes_Å3": {"Ca": 12.2, "U": 14.3, "V": 7.7, "O": 17.6}}, "structure": {"cell": {"a": 7.192, "b": 6.81, "c": 8.385}, "sites": [["Ca", "2a", 0, 0.1499, 0], ["U", "2a", 0, 0.104, 0.4903], ["V", "2a", 0, 0.6425, 0.5573], ["V", "2a", 0, 0.6804, 0.9589], ["O", "2a", 0, 0.073, 0.2757], ["O", "2a", 0, 0.1246, 0.7069], ["O", "2a", 0, 0.4305, 0.4532], ["O", "2a", 0, 0.4872, 0.0745], ["O", "2a", 0, 0.5851, 0.7613], ["O", "4b", 0.1775, 0.7958, 0.5136], ["O", "4b", 0.1853, 0.8348, 0.9867]], "relaxed_in": "r²SCAN", "starting_structure": "a calculated one from the Open Quantum Materials Database"}, "ground_state": {"method": "r²SCAN", "program": "our DFT code", "energy_above_hull_meV_per_atom": 0, "magnetic_order": "none"}, "notes_on_the_results": {"notes": ["The basins leave out 3% of the cell, where the density is under 0.001 electrons per bohr³."]}, "run_times": {"this_property": ["Our DFT code, r²SCAN single point with Bader charges (26 atoms, 96 k-points): 40 s on 16 vCPUs (Intel Xeon)."]}}